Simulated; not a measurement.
{"formula": "RbIn2AcCl6", "space_group": "R3", "property": "refractive index and optical absorption", "method": {"name": "r²SCAN+rVV10 by independent particles, moved to HSE06's gap, without excitons, local fields, phonons or spin–orbit coupling", "program": "dft", "known_error": "In our tests on 54 crystals with direct gaps over 1.2 eV, it missed the refractive index measured below the gap by 3% on average, while Abbe numbers were about a quarter too high, and absorption near the edge was often only half the measured."}, "notes": ["The onsets rest on HSE06's gap, which is too narrow in such halides, and leave out excitons, which lower a real edge and so take back part of that error. In our tests on five, that gap lay from 1.5 eV under the measured edge of absorption to 0.3 above it.", "Coordinates of k are in the reciprocal axes of the conventional cell.", "The remaining notes are on the crystal's structure and ground state.", "The gap of a halide in r²SCAN+rVV10 is typically 25 to 35% too narrow, by our tests."], "caution": "The crystal's structure or ground state is in some doubt; see the notes after the results.", "values": {"refractive_index_at_long_wavelengths": 1.88, "electronic_permittivity": 3.53, "refractive_index_at_589_nm": 1.94, "refractive_index_at_589_nm_by_polarisation": {"across c": 1.94, "along c": 1.95}, "birefringence_at_long_wavelengths": 0.005, "birefringence_at_589_nm": 0.011, "abbe_number": 19, "onset_of_direct_absorption_at_1_per_μm_eV": 4.28, "onset_above_band_gap_eV": 0.13, "onset_of_direct_absorption_at_10_per_μm_eV": 4.47, "direct_absorption_at_589_nm_per_μm": 0, "efficiency_of_an_ideal_solar_cell_0.5_μm_thick_by_direct_absorption_percent": 0.0}, "structure": {"cell": {"a": 8.199, "c": 17.015}, "sites": [["Rb", "3a", 0, 0, 0], ["In", "3a", 0, 0, 0.2525], ["In", "3a", 0, 0, 0.7685], ["Ac", "3a", 0, 0, 0.5282], ["Cl", "9b", 0.0275, 0.4107, 0.8025], ["Cl", "9b", 0.0849, 0.6747, 0.3146]], "relaxed_in": "r²SCAN+rVV10", "starting_structure": "a calculated one from the Alexandria database"}, "ground_state": {"method": "r²SCAN+rVV10", "program": "dft", "energy_above_hull_meV_per_atom": 115, "magnetic_order": "none"}, "notes_on_the_results": {"notes": ["Every transition is moved up by 0.52 eV, which makes the least direct gap 4.28 eV, as in HSE06. The band gap in HSE06 is 4.15 eV, and without phonons nothing is absorbed between the two.", "The transition across r²SCAN+rVV10's least direct gap, at the zone-boundary point k = (0, 0.5, 1), is weak: its Kane energy 2|p|²/m is 0.02 eV, as a mean over polarisations (0.02 across c and 0.01 along c). The first transition at that point whose mean Kane energy is 1 eV or more lies 0.20 eV higher.", "The polarisations' onsets lie close together: their spread, from where one reaches 1 per μm to where all do, is 0.01 eV.", "Up to 11 eV, the mean ε₂, smoothed by 0.1 eV, has 5 peaks, of which the lowest in energy and the most prominent are 5.3 at 4.7 eV, 3.9 at 6.3 eV, 3.3 at 9.2 eV and 3.4 at 10.0 eV.", "The remaining notes are on the crystal's structure and ground state.", "The crystal's relaxation moved far from the starting structure."]}, "run_times": {"this_property": ["HSE06 single point with band energies (10 atoms, 3×3×3 k-mesh, bands at 3 k-points): 69 s on 16 vCPUs (Intel Xeon).", "r²SCAN+rVV10 single point with independent-particle optics, 2 runs (10 atoms, 4×4×4 k-mesh): 62 s (1 k-point for the optics, 40 empty bands) and 9.7 min (70 empty bands, k·p interpolation between the k-points) on 4 vCPUs (Intel Xeon).", "Together these used 61 vCPU-minutes."]}}